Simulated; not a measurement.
{"formula": "Gd3SbO3", "space_group": "C2/m", "property": "dielectric response", "method": {"name": "r²SCAN finite displacements for the vibrations and the Born charges, by forces and Berry phases, and PBEsol perturbation theory for the electronic permittivity, at 0 K, in its magnetic order and averaged over that order's domains", "program": "dft", "known_error": "In our tests on magnetic insulators, nearly all with a U, PBEsol's electronic permittivity on its own structures was typically 17% above the measured one (17 crystals, whose mean errors ran from 5 to 40%), and in CrN, where it stood in as it does here, both permittivities were about 35% above those of one measured film."}, "notes": ["The indices and the reflectance, at normal incidence, hold well below the gap and above the vibrations, and the polarisability is by Clausius and Mossotti's relation. A single permittivity is a mean over directions, and the single index and the reflectance follow from the mean electronic permittivity. The principal indices are listed lowest first, and the birefringence is their spread.", "Tensors have x along a and y in the plane of a and b, and a Born tensor is that of the atom at its site's listed position, with a row for each direction of the field. An element's sites are numbered in the structure's order.", "The listed frequencies are harmonic, at Γ and transverse, with each degenerate set given once. Stability away from Γ wasn't calculated.", "The values leave out spin–orbit coupling.", "The remaining notes are on the crystal's structure and ground state.", "r²SCAN can choose the wrong magnetic order, or give one to a crystal that really has none."], "caution": "Some of these results are doubtful; see the notes after them.", "structure": {"cell": {"a": 13.265, "b": 3.913, "c": 11.856, "beta": 118.58}, "sites": [["Gd", "4i", 0.1195, 0, 0.4423], ["Gd", "4i", 0.1286, 0, 0.8995], ["Gd", "4i", 0.3442, 0, 0.7932], ["Sb", "4i", 0.3796, 0, 0.3188], ["O", "4i", 0.0632, 0, 0.1969], ["O", "4i", 0.3105, 0, 0.5903], ["O", "4i", 0.338, 0, 0.9869]], "relaxed_in": "r²SCAN", "starting_structure": "a measured one from the Crystallography Open Database"}, "values": {"static_permittivity": 30.8, "electronic_permittivity": 13.4, "ionic_permittivity": 17.4, "refractive_index": 3.66, "principal_refractive_indices": [2.913, 3.122, 4.682], "birefringence": 1.769, "reflectance_below_the_gap": 0.326, "electronic_polarisability_Å3_per_formula_unit": 26.0, "static_permittivity_tensor": [[22.4, 0, 0], [0, 41.6, 0], [0, 0, 28.5]], "electronic_permittivity_tensor": [[8.53, 0, 0.24], [0, 21.9, 0], [0.24, 0, 9.7]], "born_charges_e": [{"site": "Gd1", "mean": 4.05, "tensor": [[4.5, 0, 0.02], [0, 4.55, 0], [0.09, 0, 3.11]]}, {"site": "Gd2", "mean": 4.33, "tensor": [[3.2, 0, 0.46], [0, 4.82, 0], [0.47, 0, 4.98]]}, {"site": "Gd3", "mean": 4.32, "tensor": [[4.55, 0, -0.61], [0, 4.74, 0], [-0.34, 0, 3.66]]}, {"site": "Sb", "mean": -3.03, "tensor": [[-2.26, 0, -0.1], [0, -4.27, 0], [-0.07, 0, -2.57]]}, {"site": "O1", "mean": -3.14, "tensor": [[-4.09, 0, -0.28], [0, -3.27, 0], [-0.45, 0, -2.05]]}, {"site": "O2", "mean": -3.11, "tensor": [[-3.87, 0, 0.43], [0, -3.13, 0], [0.33, 0, -2.35]]}, {"site": "O3", "mean": -3.41, "tensor": [[-2.02, 0, 0.08], [0, -3.44, 0], [-0.03, 0, -4.77]]}], "infrared_active_frequencies_cm-1": [71, 75, 94, 102, 102, 106, 126, 135, 152, 223, 243, 336, 354, 375, 391, 403, 459, 506], "permittivity_that_each_adds": [0.01, 0.21, 3.67, 0.44, 2.43, 1.47, 1.02, 0.32, 0.9, 0.71, 1.28, 2.15, 0.26, 1.29, 0.02, 0.87, 0.25, 0.15], "other_optical_frequencies_cm-1": [51, 68, 83, 89, 100, 107, 108, 112, 121, 141, 161, 170, 254, 309, 359, 363, 371, 391, 446, 462, 521], "highest_polar_longitudinal_frequency_cm-1": 542}, "ground_state": {"method": "r²SCAN", "program": "dft", "energy_above_hull_meV_per_atom": 13, "magnetic_order": "antiferromagnetic"}, "notes_on_the_results": {"notes": ["Perturbation theory here doesn't take r²SCAN with spin, so the electronic permittivity is PBEsol's, on the same structure. HSE06 gave no electronic permittivity. One of its runs stopped before its end. So PBEsol stood in for HSE06. In our tests PBEsol+U's value was 8 to 34% above HSE06's in seven magnets, and 81% in one with a narrow gap, so it doesn't compare well with another crystal's in HSE06.", "Of the 17.4 that the ions add to the mean permittivity, 3.67 comes from the vibration at 94 cm⁻¹ (kinetic energy 69% Sb and 30% Gd), 2.43 from that at 102 cm⁻¹ (52% Gd, 38% Sb and 10% O) and 2.15 from that at 336 cm⁻¹ (93% O). The lowest vibration that adds 0.1 or more is at 75 cm⁻¹ (95% Gd), and adds 0.21. The polar vibrations' mean frequency, weighted by what each adds and taken over inverse squares, is 129 cm⁻¹.", "The lowest optical vibration's kinetic energy is 80% Gd and 17% Sb, and the highest one's 99% O.", "With so narrow a gap the electronic permittivity can be far off.", "The structure's symmetry forbids piezoelectricity.", "A comparison in PBEsol, on the crystal relaxed again, gave no result. One of its runs stopped before its end. That relaxation, and any run in PBEsol with phonons or Berry phases, count in this record's times, but not in its values.", "The remaining notes are on the crystal's structure and ground state.", "At its size, the gap in r²SCAN is typically 20 to 40% too narrow, by our tests, and can be under half the real one."]}, "run_times": {"this_property": ["r²SCAN finite-difference Γ-point phonons with their ground state (28 atoms, 48 k-points, spin-polarised): 92 min on 16 vCPUs (Intel Xeon).", "r²SCAN single point with Berry-phase polarisation, 43 runs (28 atoms, 120 k-points, spin-polarised): 39 s to 7.1 min each on 16 vCPUs, summing to 2.8 h.", "HSE06 single point (28 atoms, 18 k-points, spin-polarised): 75 s on 16 vCPUs (AMD EPYC).", "HSE06 DFPT permittivity and Born charges with their ground state, unfinished (28 atoms, 18 k-points, spin-polarised): 10 h on 32 vCPUs (Intel Xeon).", "PBEsol single point, 4 runs (28 atoms, spin-polarised): from 13 s (18 k-points) to 48 s (96 k-points) on 16 vCPUs (AMD EPYC), summing to 2.1 min.", "PBEsol single point with band energies, 5 runs (28 atoms, 90 k-points, spin-polarised): from 49 s (bands at 23 k-points) to 4.0 min (bands at 145 k-points) on 16 vCPUs, summing to 11 min.", "PBEsol DFPT permittivity and Born charges with their ground state (28 atoms, 90 k-points, 162-point k-mesh for the density and further k-points of its own for the field's response, spin-polarised): 18 min on 32 vCPUs (Intel Xeon).", "PBEsol relaxation (28 atoms, 40 k-points, spin-polarised, 6 steps): 52 s on 16 vCPUs (AMD EPYC).", "PBEsol DFPT Γ-point phonons, permittivity and Born charges with their ground state, unfinished (28 atoms, 90 k-points, spin-polarised): 5.0 h on 32 vCPUs (Intel Xeon).", "Together these used 563 vCPU-hours."]}}